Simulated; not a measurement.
{"formula": "C7H5AgN4", "space_group": "P2_1/c", "property": "effective masses", "method": {"name": "r²SCAN+rVV10 without spin–orbit coupling or phonons, as the bare bands' conductivity masses, averaged over each edge's carriers at 300 K", "program": "The DFT code and BoltzTraP2 26.3.1", "known_error": "We have no test on bands as narrow as its holes', whose masses depend strongly on the functional, and whose real carriers often hop as small polarons, while in our tests the electrons' masses of 12 semiconductors were 8% off HSE06's."}, "notes": ["A carrier's mass is the harmonic mean over directions.", "The distance to the next band is the least at one k-point, among the states within 0.1 eV of the edge.", "A density-of-states mass gives the effective density of states at 300 K, and can lie under the conductivity mass where a band isn't parabolic.", "Values are capped at 50 mₑ. A heavier mass is only rough, and the interpolation's noise can make it far too light.", "Coordinates of k are in the reciprocal axes of the conventional cell.", "The remaining notes are on the crystal's structure and ground state.", "The gap in r²SCAN+rVV10 is typically 20 to 30% too narrow, by our tests."], "caution": "Some of these results are doubtful; see the notes after them.", "structure": {"cell": {"a": 9.99, "b": 6.245, "c": 11.684, "beta": 108.93}, "sites": [["Ag", "4e", 0.0448, 0.144, 0.3485], ["C", "4e", 0.1778, 0.5513, 0.5393], ["C", "4e", 0.2556, 0.0625, 0.1497], ["C", "4e", 0.2857, 0.5453, 0.7601], ["C", "4e", 0.3018, 0.2269, 0.6486], ["C", "4e", 0.3617, 0.0555, 0.3671], ["C", "4e", 0.3793, 0.1271, 0.756], ["C", "4e", 0.41, 0.2357, 0.8655], ["N", "4e", 0.066, 0.6363, 0.3566], ["N", "4e", 0.0833, 0.6904, 0.9236], ["N", "4e", 0.1238, 0.0304, 0.9272], ["N", "4e", 0.1525, 0.7376, 0.0383], ["H", "4e", 0.2491, 0.7082, 0.761], ["H", "4e", 0.2763, 0.1404, 0.5641], ["H", "4e", 0.3833, 0.5302, 0.9518], ["H", "4e", 0.4162, 0.5355, 0.2536], ["H", "4e", 0.4701, 0.1579, 0.9495]], "relaxed_in": "r²SCAN+rVV10", "starting_structure": "a measured one from the Crystallography Open Database"}, "values": {"electron_mass_mₑ": 2.1, "electron_masses_by_direction_mₑ": {"along [101]": 1.4, "at 8° from [10−1]": 2.4, "along b": 3.2}, "electron_density_of_states_mass_mₑ": 2.0, "effective_density_of_conduction_states_at_300_K_per_cm3": 7.4e+19, "conduction_bottom_at": "Γ", "distance_to_the_next_conduction_band_eV": 0.2, "hole_mass_mₑ": 31, "hole_masses_by_direction_mₑ": {"at 12° from c": 16, "along b": 48, "at 12° from the normal to the bc plane": "over 50"}, "hole_density_of_states_mass_mₑ": 21, "effective_density_of_valence_states_at_300_K_per_cm3": 2.4e+21, "valence_top_at": "near k = (0.33, 0.12, −0.25)", "distance_to_the_next_valence_band_eV": 0.0}, "ground_state": {"method": "r²SCAN+rVV10", "program": "dft", "energy_above_hull_meV_per_atom": 290, "magnetic_order": "none"}, "notes_on_the_results": {"notes": ["Holes, whose edge lies at a point near k = (0.33, 0.12, −0.25): 16.3 mₑ at 12° from c, 48.4 along b and 71 at 12° from the normal to the bc plane, with a harmonic mean of 31.2. Their density-of-states mass, with all bands and valleys, is 20.9 mₑ. At the edge's own wavevector, the next band lies 0.04 eV lower. Among the states within 0.1 eV of the edge, that vertical distance falls to zero.", "HSE06 puts the valence top at zone-boundary point k = (0.5, 0, 0), so the holes' masses may differ from these.", "The remaining notes are on the crystal's structure and ground state.", "Its volume ends 6% smaller than in the measured structure from which it began. The calculation leaves out thermal and zero-point expansion."]}, "run_times": {"this_property": ["r²SCAN+rVV10 single point with band energies, 7 runs (68 atoms, 18 k-points): from 9 s (bands at 1 k-point) to 98 s (bands at 320 k-points) on 16 vCPUs (AMD EPYC), summing to 6.3 min.", "BoltzTraP2, band interpolation and Boltzmann transport (68 atoms, 14 bands, 455 irreducible k-points): 13 s on 4 vCPUs (AMD EPYC).", "Together these used 1.7 vCPU-hours."]}}